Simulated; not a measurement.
{"formula": "Ni3In", "space_group": "P6_3/mmc", "property": "surface energy and work function", "of": {"face": "(1 0 -1 0)", "termination": "In, with Ni at 0.11 Å beneath it as cut"}, "method": {"name": "r²SCAN on a slab", "program": "dft", "known_error": "In our r²SCAN tests on four faces of Fe and Ni, work functions were 0.25 to 1.0 eV too low, and Fe's mean surface energy matched measurement; other magnets' are untested."}, "notes": ["The slab was started in the crystal's magnetic order, and no other was tried at the face.", "The surface stress is rough: in our test on one face of a metal, it went from 0.8 to 1.9 N/m with the mesh and the thickness.", "The moments are sizes, for each element's outermost atoms, however deep those lie. Each is within a sphere whose radius is about 0.4 of its atom's shortest bond, so a change in that bond at the face changes the value by that alone.", "The cut breaks 36.3 Ni–In (2.64 to 2.65 Å) and 18.1 Ni–Ni (2.83 Å) bonds per nm², for the two new faces together.", "The slab is bare and stoichiometric. A learned potential (PET-OMat) chose its cut and starting positions, from which r²SCAN relaxed it. A reconstruction may have been missed, and no other thickness was tried."], "caution": "The crystal's structure or ground state is in some doubt; see the notes after the results.", "values": {"surface_energy_J_per_m2": 1.4, "work_function_eV": 4.38, "tensile_surface_stress_averaged_over_directions_N_per_m": 2.0, "outer_atoms_move_out_from_slab_middle_A": {"In": 0.06}, "moment_within_spheres_of_topmost_atoms_μB": {"Ni": 0.69}, "their_moment_within_spheres_in_the_crystal_μB": {"Ni": 0.38}}, "structure": {"cell": {"a": 5.298, "c": 4.176}, "sites": [["Ni", "6h", 0.844, 0.688, 0.25], ["In", "2c", "1/3", "2/3", 0.25]], "relaxed_in": "r²SCAN", "starting_structure": "a calculated one from the Materials Project", "slab": {"atoms": 32, "thickness_A": 18.4, "surface_cell": {"a": 4.18, "b": 5.28, "gamma": 90.0}}}, "ground_state": {"method": "r²SCAN", "program": "dft", "energy_above_hull_meV_per_atom": 51, "magnetic_order": "antiferromagnetic"}, "notes_on_the_results": {"notes": ["The remaining notes are on the crystal's structure and ground state.", "DFT often gives a metal weak moments that the real one lacks, so this one's may not be real.", "In its magnetic order, a distortion strains the crystal by up to 0.3% and shifts atoms by up to 0.01 Å, which is averaged out in the structure that is given."]}, "run_times": {"this_property": ["The learned potential PET-OMat, first guess at the structure, which DFT may not use (16 atoms): 8 s on 4 vCPUs (Intel Xeon).", "The learned potential PET-OMat, screening and relaxations of candidate slabs, 3 runs (at most 96 atoms): from 40 s (1 face) to 2.1 min (10 faces) on 16 vCPUs, summing to 3.4 min.", "r²SCAN relaxation in a fixed cell, 3 runs (spin-polarised, cell with vacuum): from 7.2 min (48 atoms, 28 k-points, 4 steps) to 59 min (64 atoms, 24 k-points, 4 steps) on 16 vCPUs (AMD EPYC), summing to 75 min.", "r²SCAN single point, 5 runs (spin-polarised): from 71 s (16 atoms, 1,144 k-points) to 18 min (48 atoms, 66 k-points, cell with vacuum) on 16 vCPUs, summing to 38 min.", "r²SCAN single point (64 atoms, 54 k-points, spin-polarised, cell with vacuum): 28 min on 32 vCPUs (Intel Xeon).", "Together these used 46 vCPU-hours.", "These runs were for 3 cuts of its faces together."]}}